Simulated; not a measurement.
{"formula": "CaMgSi", "space_group": "Pnma", "property": "relaxed structure and ground state", "method": {"name": "r²SCAN", "program": "VASP 6.6.1", "in_general": "The crystal is relaxed with density functional theory in VASP, a plane-wave PAW code, using r²SCAN, a meta-GGA functional, with spin. DFT starts from a learned potential's guess (PET-MAD or PET-OMat) where that lies near the starting structure, and from the starting structure too where the guess goes far. A few collinear magnetic orders are tried wherever a moment survives, and the relaxation keeps the starting symmetry unless such an order lowers it. All this is at 0 K, for perfectly ordered crystals, without zero-point energy, spin–orbit coupling, a Hubbard U or long-range dispersion forces. VASP gives the energies, forces and stresses, and our own optimiser moves the atoms and the cell, with the stress corrected for the finite cutoff."}, "values": {"volume_Å3_per_atom": 22.7, "density_g_per_cm3": 2.25, "formation_energy_eV_per_atom": -0.505, "cohesive_energy_eV_per_atom": 3.33, "band_gap_eV": 0.17, "least_direct_gap_eV": 0.18, "magnetic_order": "none"}, "structure": {"cell": {"a": 7.469, "b": 4.422, "c": 8.25}, "sites": [["Ca", "4c", 0.0188, 0.25, 0.1811], ["Mg", "4c", 0.1434, 0.25, 0.564], ["Si", "4c", 0.2716, 0.25, 0.8858]], "relaxed_in": "r²SCAN", "starting_structure": "a measured one from the Crystallography Open Database", "before_relaxation": {"space_group": "Pnma", "cell": {"a": 7.475, "b": 4.427, "c": 8.315}, "sites": [["Ca", "4c", 0.0194, 0.25, 0.1808], ["Mg", "4c", 0.1442, 0.25, 0.5638], ["Si", "4c", 0.2707, 0.25, 0.8856]]}}, "measured": ["Measured at an unlisted temperature: a = 7.475 Å, b = 4.427 Å and c = 8.315 Å (Whalen et al., Chemistry of Materials, 2010; COD 4000954). The relaxed volume is 1.0% smaller. In the measured cell, the relaxed fractional coordinates put every atom within 0.01 Å of its measured place."], "notes_on_the_results": {"notes": ["Relaxed CaMgSi: space group Pnma, 12 atoms in the primitive cell, 22.70 Å³ per atom, 2.25 g/cm³", "Neighbours: Ca has 5 Si (1 at 3.08, 2 at 3.15 and 2 at 3.19 Å), 6 Mg at 3.28 to 3.49 Å and 2 Ca at 3.73 Å. Mg has 4 Si (2 at 2.73, 1 at 2.81 and 1 at 2.82 Å), 2 Mg at 3.25 Å and 6 Ca at 3.28 to 3.49 Å. Si has 4 Mg (2 at 2.73, 1 at 2.81 and 1 at 2.82 Å) and 5 Ca (1 at 3.08, 2 at 3.15 and 2 at 3.19 Å).", "Formation energy: −0.505 eV per atom, from fcc Ca (space group Fm-3m), hcp Mg (space group P6_3/mmc) and Si (space group Fd-3m).", "Magnetism: no moments survive from a start with parallel spins.", "Band gap (r²SCAN): 0.17 eV, indirect, from Γ to the zone-boundary point k = (0, 0.5, 0.5). The least direct gap is 0.18 eV, at Γ. Here k is in the reciprocal axes of the conventional cell."]}, "run_times": {"this_calculation": ["VASP, r²SCAN single point, 2 runs (12 atoms): 3.0 min (72 k-points) and 3.7 min (24 k-points, spin-polarised, light settings) on 4 vCPUs (AMD EPYC).", "The learned potential PET-OMat, finite-difference Hessian to precondition DFT's relaxation (12 atoms): 13 s on 4 vCPUs (AMD EPYC).", "VASP, r²SCAN relaxation (12 atoms, 54 k-points, 3 steps): 2.8 min on 16 vCPUs (AMD EPYC).", "VASP, r²SCAN single point with band energies (12 atoms, 72 k-points, bands at 152 k-points): 3.6 min on 16 vCPUs (Intel Xeon).", "Together these used 2.2 vCPU-hours."]}}